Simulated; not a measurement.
{"formula": "MgPd4Sb", "space_group": "C2/m", "property": "Bader charges", "method": {"name": "r²SCAN, with Bader's analysis of the density", "program": "our DFT code", "known_error": "In our tests on over 100 crystals, our DFT code's and VASP's mean charges of an element differed by 0.01 e in the median, and by about 0.3 e at most, in perchlorates, where our DFT code's match a calculation with all the electrons."}, "notes": ["Sites are numbered by element in the order of the structure's list, and are given only where an element's atoms differ by 0.05 e or more.", "A Bader charge is not an oxidation state: in a salt it's usually smaller, and in an alloy it also counts how the atoms share the space.", "Our own script averages the atoms' charges, and gives any maximum of the density on a bond between two like atoms of a non-metal or metalloid to those atoms.", "Electrons between the atoms, as in an electride, count as an atom's unless the density has a maximum there.", "The values leave out spin–orbit coupling."], "values": {"mean_charges_e": {"Mg": 1.62, "Pd": -0.49, "Sb": 0.35}, "charges_of_unlike_sites_e": {"Pd1": -0.52, "Pd2": -0.46}, "mean_basin_volumes_Å3": {"Mg": 5.4, "Pd": 18.2, "Sb": 18.7}}, "structure": {"cell": {"a": 9.33, "b": 3.705, "c": 5.914, "beta": 108.83}, "sites": [["Mg", "2a", 0, 0, 0], ["Pd", "4i", 0.3346, 0, 0.1685], ["Pd", "4i", 0.3417, 0, 0.6726], ["Sb", "2c", 0, 0, 0.5]], "relaxed_in": "r²SCAN", "starting_structure": "a calculated one from the Alexandria database"}, "ground_state": {"method": "r²SCAN", "program": "our DFT code", "energy_above_hull_meV_per_atom": 85, "magnetic_order": "none"}, "run_times": {"this_property": ["Our DFT code, r²SCAN single point with Bader charges (6 atoms, 972 k-points): 73 s on 4 vCPUs (Intel Xeon)."]}}